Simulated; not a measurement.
{"material": "P2₁/m MoTe₂(001) on Pm-3m SmRh(110)", "family": "joints between two conductors", "design": {"substrate": "SmRh", "film": "MoTe2 P2_1/m", "fit": 1}, "method": "One abrupt interface between two stoichiometric slabs in vacuum, at 0 K, with the film strained to the substrate. Indices are on the axes of each space group's standard setting. Each crystal was relaxed beforehand in r²SCAN+rVV10 in VASP. The learned potential PET-MAD ranked its faces and endings, and with D3 chose the arrangement, and but for magnetic metals and some other magnets set the film's thinning and inner displacements and each slab's far face, which DFT holds as they are. r²SCAN+rVV10 in our DFT code (PAW, 480 eV, dipole correction) relaxed up to 6 Å on each side of the interface, and the same atoms of each slab alone, for up to three pairs of endings. The values are those of the pair with the highest work of separation less the cost of its two cuts, which is the potential's less what the bare slabs gain in DFT.", "check_against_measurements": {"summary": "The works were compared with published values for 30 pairs. The 6 pairs of solid elements, whose values rest on estimated surface energies, were 0.27 J/m² off (root mean square), but the 24 of a metal on a carbide, nitride or boride, mostly measured as liquid drops and then raised by 28% (the median by which the solid metals' calculated surface energies exceed their liquids' measured surface tensions), were 1.3 J/m² too high on average, and their differences hardly beat predicting none (1.15 against 1.26 J/m²). The work functions of 41 faces, nearly all of elements, were 0.31 eV off, and 0.11 eV too low on average. Works between other compounds, and the distance, are unchecked. About a fifth of the library was added after this comparison: most of its magnets, ordered alloys and semimetals, every crystal of over 24 atoms, and those with Pr, Nd or a noble gas.", "properties": {"work of separation": {"bar": "missed, with an error in a change of 1.18 J/m², against a bar of 0.45 and 1.44 for predicting no change", "least_change_taken_as_resolved": "1.45 J/m²"}, "contact potential": {"bar": "missed, with an error in a change of 0.41 eV, against a bar of 0.30 and 0.82 for predicting no change", "least_change_taken_as_resolved": "0.45 eV"}}}, "known_limit": "Where our DFT code holds a lanthanide's 4f shell in the core, it uses pslibrary's PAW files with an added f projector. That projector was set by agreement with VASP, so a repeat in VASP isn't wholly independent.", "warnings": ["The 4f electrons of Sm are held in the core, as for a trivalent atom, by pslibrary's PAW files with an added f projector that was set by agreement with VASP.", "Nothing tests how far the two crystals would react in time, or whether this interface could be grown. Other faces, endings or oxygen contents can give very different values."], "caution": "Some of these results are doubtful; see the notes after them.", "substrate": {"formula": "SmRh", "space_group": "Pm-3m", "lattice_lengths_A": [3.468, 3.468, 3.468], "face": "(110)", "cells_in_the_ending": 1, "outer_planes_before_relaxing": "SmRh, SmRh at 2.5 Å", "on_the_relaxed_bare_face": "each element's outermost atom lies at a depth of 0.0 Å for Sm and 0.3 Å for Rh", "bare_work_function_eV": 3.49}, "film": {"formula": "MoTe2", "space_group": "P2_1/m", "lattice_lengths_A": [6.331, 3.497, 14.167], "face": "(001)", "cells_in_the_ending": 1, "outer_planes_before_relaxing": "Te, Te at 0.6 Å, Mo₂ at 2.1 Å", "on_the_relaxed_bare_face": "each element's outermost atom lies at a depth of 0.0 Å for Te and 1.9 Å for Mo", "note": "The lattice lengths are the unstrained crystal's, and the bare levels the strained film's.", "bare_work_function_eV": 4.73}, "fit": "3 cells of MoTe₂(001) on 4 of SmRh(110), with [010] along [001], in 68.0 Å² and 76 atoms; the film is strained by +3.3% and −0.8% in the plane and −1.1% along its normal", "values": {"work_of_separation_J_per_m2": 1.43, "shortest_distance_across_A": 2.64, "contact_potential_eV": 1.24}, "standard_errors": {"contact_potential_eV": 0.01}, "definitions": {"work_of_separation_J_per_m2": "The energy to part the interface into two relaxed slabs, with the film still strained.", "shortest_distance_across_A": "The shortest distance between an atom of the substrate and one of the film.", "contact_potential_eV": "The film's work function less the substrate's, on the bare faces that join.", "standard_errors": "Rough allowances for tied endings, a field in a slab, charge in r²SCAN's bands or a semimetal's gap on the k-mesh. They aren't statistical, and leave out the method's own error."}, "search": ["the learned potential PET-MAD, with D3's dispersion, relaxed 32 placings of 2 pairs of endings, and has a work of separation of 1.74 J/m² for this one", "SmRh ends, before relaxing and in one cell of its face, in SmRh, SmRh at 2.5 Å", "MoTe₂ ends, before relaxing and in one cell of its face, in Te, Te at 0.6 Å, Mo₂ at 2.1 Å", "the potential has no spin, and was given Y in place of Sm"], "other_endings": ["in the same DFT with MoTe₂ ending in another arrangement of the same planes, which ranks 0.00 J/m² behind: contact potential +1.21 eV and work of separation 1.42 J/m², with a bare work function of 4.70 eV for MoTe₂ and Te–Rh nearest across (its joined cell's furthest atom, of Te, moved 0.88 Å)", "another pair of endings ties with the first, in this ranking or in the potential's alone, so its values could have come first"], "bonding": "shortest distance across 2.64 Å (Te–Rh, the film's atom first); contacts within 1.17 times their covalent radii and 0.7 Å of both atoms' shortest: Te–Rh 7.3 per nm² at 2.64–3.10 Å, Te–Sm 11.8 per nm² at 3.11–3.31 Å", "structure": {"cell_A": [[3.468, 0.0, 0.0], [0.0, 19.619, 0.0], [0.0, 0.0, 35.84]], "symbols": "Sm Rh Sm Rh Sm Rh Sm Rh Sm Rh Sm Rh Sm Rh Sm Rh Sm Rh Sm Rh Sm Rh Sm Rh Sm Rh Sm Rh Sm Rh Sm Rh Sm Rh Sm Rh Sm Rh Sm Rh Te Te Mo Mo Te Te Te Te Mo Mo Te Te Te Te Mo Mo Te Te Te Te Mo Mo Te Te Te Te Mo Mo Te Te Te Te Mo Mo Te Te", "substrate_atoms": 40, "positions_from_the_learned_potential_A": [[0.0, 0.0, 6.55], [1.74, 2.44, 6.79], [0.0, 2.45, 8.95], [1.73, 19.62, 8.87], [0.0, 0.0, 11.3], [1.73, 2.45, 11.3], [3.47, 2.44, 13.64], [1.73, 19.62, 13.74], [3.47, 19.6, 16.14], [1.73, 2.32, 15.81], [0.0, 4.9, 6.55], [1.74, 7.35, 6.79], [0.0, 7.36, 8.95], [1.73, 4.9, 8.87], [0.0, 4.9, 11.3], [1.73, 7.36, 11.3], [3.47, 7.36, 13.61], [1.73, 4.94, 13.68], [3.46, 5.0, 16.0], [1.73, 7.37, 15.91], [0.0, 9.81, 6.55], [1.74, 12.25, 6.79], [0.0, 12.26, 8.95], [1.73, 9.81, 8.87], [0.0, 9.81, 11.3], [1.73, 12.26, 11.3], [3.47, 12.26, 13.64], [1.73, 9.78, 13.71], [3.46, 9.71, 16.03], [1.73, 12.41, 15.79], [0.0, 14.71, 6.55], [1.74, 17.16, 6.79], [0.0, 17.17, 8.95], [1.73, 14.71, 8.87], [0.0, 14.71, 11.3], [1.73, 17.17, 11.3], [3.47, 17.17, 13.64], [1.73, 14.71, 13.73], [3.47, 14.73, 16.12], [1.73, 17.16, 15.89], [1.74, 8.12, 29.29], [0.01, 11.37, 28.7], [0.01, 8.83, 27.35], [1.74, 13.0, 27.16], [1.73, 10.46, 25.84], [0.01, 7.16, 25.22], [0.01, 9.5, 21.92], [1.73, 6.49, 21.31], [1.74, 9.03, 19.91], [0.0, 11.48, 20.16], [0.01, 7.33, 18.32], [1.74, 11.2, 18.15], [1.74, 1.58, 29.29], [0.01, 4.83, 28.7], [0.01, 2.29, 27.35], [1.74, 6.46, 27.16], [1.73, 3.92, 25.84], [0.01, 0.62, 25.22], [0.0, 3.44, 22.26], [1.73, 19.58, 21.99], [1.73, 2.44, 20.47], [0.0, 4.8, 19.9], [0.0, 0.72, 19.15], [1.73, 3.64, 18.13], [1.74, 14.66, 29.29], [0.01, 17.91, 28.7], [0.01, 15.37, 27.35], [1.74, 19.54, 27.16], [1.73, 17.0, 25.84], [0.01, 13.7, 25.22], [0.01, 16.27, 22.61], [1.74, 12.89, 21.88], [1.74, 15.58, 20.67], [0.0, 17.93, 20.49], [0.01, 14.08, 19.14], [1.74, 17.23, 18.52]], "relaxed_positions_A": [[0.0, 0.0, 6.55], [1.74, 2.44, 6.79], [0.0, 2.45, 8.95], [1.73, 19.62, 8.87], [0.0, 0.0, 11.3], [1.73, 2.45, 11.3], [3.47, 2.46, 13.74], [1.73, 19.62, 13.82], [3.47, 19.6, 16.32], [1.73, 2.25, 15.99], [0.0, 4.9, 6.55], [1.74, 7.35, 6.79], [0.0, 7.36, 8.95], [1.73, 4.9, 8.87], [0.0, 4.9, 11.3], [1.73, 7.36, 11.3], [3.47, 7.37, 13.64], [1.73, 4.94, 13.78], [3.47, 5.05, 16.16], [1.73, 7.4, 15.96], [0.0, 9.81, 6.55], [1.74, 12.25, 6.79], [0.0, 12.26, 8.95], [1.73, 9.81, 8.87], [0.0, 9.81, 11.3], [1.73, 12.26, 11.3], [3.47, 12.26, 13.73], [1.73, 9.8, 13.81], [3.47, 9.68, 16.21], [1.73, 12.51, 15.99], [0.0, 14.71, 6.55], [1.74, 17.16, 6.79], [0.0, 17.17, 8.95], [1.73, 14.71, 8.87], [0.0, 14.71, 11.3], [1.73, 17.17, 11.3], [3.47, 17.18, 13.73], [1.73, 14.73, 13.8], [3.47, 14.78, 16.29], [1.73, 17.19, 16.12], [1.74, 8.04, 29.62], [0.0, 11.29, 29.04], [0.01, 8.75, 27.69], [1.74, 12.92, 27.5], [1.73, 10.38, 26.18], [0.01, 7.08, 25.56], [0.0, 9.51, 22.12], [1.74, 6.51, 21.48], [1.74, 9.04, 20.1], [0.0, 11.49, 20.36], [0.01, 7.37, 18.53], [1.74, 11.26, 18.34], [1.74, 1.5, 29.62], [0.0, 4.75, 29.04], [0.01, 2.21, 27.69], [1.74, 6.38, 27.5], [1.73, 3.84, 26.18], [0.01, 0.54, 25.56], [0.0, 3.47, 22.43], [1.74, 19.59, 22.22], [1.74, 2.4, 20.65], [0.0, 4.83, 20.11], [0.0, 0.71, 19.37], [1.74, 3.65, 18.34], [1.74, 14.58, 29.62], [0.0, 17.83, 29.04], [0.01, 15.29, 27.69], [1.74, 19.46, 27.5], [1.73, 16.92, 26.18], [0.01, 13.62, 25.56], [0.0, 16.26, 22.83], [1.74, 12.9, 22.1], [1.74, 15.56, 20.89], [0.0, 17.94, 20.73], [0.0, 14.09, 19.36], [1.74, 17.25, 18.76]], "largest_force_eV_per_A": 0.034}, "notes_on_the_results": {"warnings": ["MoTe₂ has few states at its Fermi level, which its faces, strain or doping can therefore move, and it's calculated without spin–orbit coupling."]}, "run_times": ["structure search with the learned potential PET-MAD and D3 (76 atoms): 191 s on 16 vCPUs (AMD EPYC).", "r²SCAN+rVV10 relaxation of a slab in our DFT code, 5 runs (36 to 76 atoms): 37 to 554 s each on 16 vCPUs (AMD EPYC, Intel Xeon).", "r²SCAN+rVV10 single point of a slab in our DFT code, 2 runs (76 atoms): 402 to 542 s each on 60 vCPUs (AMD EPYC, Intel Xeon).", "r²SCAN+rVV10 single point of a slab in our DFT code, 3 runs (36 to 40 atoms): 75 to 81 s each on 16 vCPUs (AMD EPYC)."]}